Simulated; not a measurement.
{"material": "amorphous SiO₂/largely crystalline HfO₂ with an oxide layer of 75% Zr and 25% Ca", "family": "dipole layers between amorphous silica and largely crystalline hafnia", "design": {"dopant": "Zr", "codopant": "Ca", "share": 25}, "added_cations_1e14_per_cm2": {"Ca": 1.81, "Zr": 5.44}, "method": "Learned potentials made this structure. NEP89 quenched the two films, and PET-MAD relaxed them, and then, with every mass set to 25 u, melted the middle of the stack at 5000 K, held it at 3200 K for 4.5 ps, cooled it to 1400 K in 9 ps and then to 100 K, and relaxed it. r²SCAN at 500 eV (PAW, Γ point, dipole correction) then relaxed it for up to 12 steps, towards 0.12 eV/Å. Atoms tagged 0 stayed where the potentials put them, and those tagged 2 moved as one body. The undoped stacks' and crystalline oxides' values were calculated beforehand in the DFT code, with the same PAW files. A threshold shift is the vacuum step of a blank, which is the same stack with a layer of HfO₂, less this stack's.", "check_against_measurements": "This method missed its check: for six elements, differences between mean shifts were 0.32 V off, where 0.25 was allowed and predicting no change gives 0.44. That supports a large change's direction, and not its size. The other quantities are unchecked. No measured shift was compared for Ca. No measured shift was compared for Zr.", "limits": "There is no silicon channel, gate metal or fixed charge, and the layer was put at the interface by hand. The potentials have no explicit long-range electrostatics. PET-MAD's energies favour large dipoles more than r²SCAN's do, so it probably exaggerates differences between layers. The slab's free faces can set its gap. The melt's height is fixed by an assumed volume for each oxide, which the added thickness mostly repeats.", "note": "This is one small glass. Its step scatters from glass to glass by 0.6 to 1.2 V, depending on the layer, so only the mean of many is a prediction. A state's shares are as the DFT code divides it among the atoms, and another division would give other shares.", "zero_of_the_shifts": "The blank only adds HfO₂ to HfO₂, which should shift nothing, yet its vacuum step lies 0.26 ± 0.05 V from that of the stack with no layer, for an unknown cause. So the zero of these shifts is unsure by about that much, and those from the blank were mostly more negative than the measured ones.", "threshold_shift_of_all_cells_V": {"mean": -0.308, "standard_error": 0.065, "cells": 126, "mean_from_the_stack_with_no_layer": -0.053}, "r2SCAN": {"vacuum_step_hafnia_less_silica_eV": -1.094, "slab_gap_eV": 4.45, "highest_filled_state_shares": {"O": 0.94, "Si": 0.0, "Hf": 0.04, "Ca": 0.0, "Zr": 0.01}, "lowest_empty_state_shares": {"O": 0.39, "Si": 0.0, "Hf": 0.58, "Ca": 0.0, "Zr": 0.03}, "threshold_shift_V": -0.546, "largest_force_left_eV_per_angstrom": 0.112, "dopants": {"Ca": {"effective_coordination_number": 4.88, "oxygen_bond_angstrom": 2.329, "share_of_its_oxygens_on_Si": 0.45, "share_of_its_oxygens_on_Hf": 0.55}, "Zr": {"effective_coordination_number": 5.08, "oxygen_bond_angstrom": 2.067, "share_of_its_oxygens_on_Si": 0.25, "share_of_its_oxygens_on_Hf": 0.64}}, "Si_O_Si_bridges": 44, "oxygens_on_one_Si": 8, "O_O_bonds": 0}, "HSE06_on_that_structure": {"vacuum_step_hafnia_less_silica_eV": -1.22, "slab_gap_eV": 5.458}, "structure_from_the_learned_potentials": {"cell_angstrom": [10.5, 10.5, 29.0], "elements": "O O Si O Si O Si O O O O Si O Si O O Si O O O O O O Si O O O O Si O O O Si Si Si O O Si O O Si O Si O O Si Si O O Si O Si Si O Si Si O O O O O O O O O O O Si O O Si Si O O Hf Hf O O O Hf Hf O O O O Hf Hf O Hf O Hf Hf O O O O O O O Hf Hf O O O O O O O O O Hf Hf O O O Hf Hf O O Hf O Hf O O O O Hf O Hf Hf O Hf Hf O O O O O Hf O Hf O O O O Ca Zr O O Zr O O Zr Zr O Ca O O O Zr O Zr O O O O", "tags": "0000110011101101010100000011000010000101101100111010111101000110010010101112212211121221222121112122111121111221121212222122211122211222121212211111111111111111111111", "positions_angstrom": [[2.664, 7.051, 7.455], [5.564, 3.476, 7.926], [6.219, 0.589, 6.956], [2.446, 10.055, 8.866], [2.342, 8.61, 13.027], [5.587, 0.303, 13.189], [6.163, 3.412, 6.426], [1.375, 8.033, 5.422], [9.174, 10.01, 9.459], [7.288, 6.575, 10.246], [0.744, 4.886, 11.785], [8.824, 4.387, 7.244], [5.583, 5.402, 11.753], [4.654, 4.083, 11.863], [7.292, 1.156, 8.068], [3.232, 4.79, 12.094], [5.41, 6.345, 5.932], [3.55, 7.506, 9.629], [6.736, 7.254, 5.623], [0.956, 8.674, 10.208], [0.376, 8.959, 7.674], [8.032, 5.595, 7.924], [9.531, 3.603, 8.484], [0.558, 3.048, 8.506], [3.46, 4.846, 8.505], [6.916, 9.828, 6.222], [3.235, 8.887, 14.365], [1.74, 2.44, 12.581], [0.179, 8.973, 6.075], [4.008, 6.889, 5.238], [3.392, 2.081, 8.527], [5.607, 4.732, 5.609], [0.815, 3.273, 11.562], [7.649, 8.38, 6.414], [3.836, 6.4, 8.382], [9.908, 4.815, 6.103], [5.872, 1.86, 5.959], [2.574, 8.82, 10.017], [5.21, 6.528, 7.531], [2.038, 7.019, 12.877], [8.344, 2.758, 11.447], [7.77, 8.082, 8.024], [7.134, 5.732, 11.625], [9.648, 7.27, 9.372], [9.162, 8.438, 5.776], [3.307, 0.58, 7.904], [8.163, 6.826, 8.942], [0.898, 9.267, 13.512], [7.886, 4.281, 11.451], [0.934, 4.253, 5.998], [1.631, 4.726, 14.203], [4.21, 3.451, 8.79], [7.902, 0.58, 9.485], [5.079, 3.144, 13.091], [10.236, 8.774, 9.148], [6.849, 0.21, 12.237], [0.987, 2.714, 5.376], [4.619, 3.382, 10.378], [1.383, 4.032, 7.527], [1.86, 5.415, 5.365], [4.829, 0.07, 7.652], [1.107, 2.948, 10.006], [9.862, 2.677, 12.003], [2.594, 0.757, 6.449], [7.766, 3.491, 6.444], [8.449, 1.988, 10.049], [0.278, 0.039, 5.569], [2.464, 6.873, 5.835], [7.612, 6.601, 12.874], [0.528, 1.597, 7.758], [1.942, 5.424, 12.771], [1.073, 1.298, 6.228], [1.253, 10.374, 16.284], [9.581, 7.283, 14.727], [8.671, 5.175, 19.493], [2.493, 8.762, 23.341], [1.023, 8.765, 21.947], [2.071, 4.948, 18.746], [8.993, 8.773, 21.74], [2.495, 1.76, 23.34], [8.883, 8.771, 19.548], [10.201, 0.051, 20.046], [3.342, 1.546, 15.08], [1.347, 0.013, 23.762], [0.044, 8.767, 18.195], [2.494, 5.258, 23.338], [10.411, 3.511, 22.225], [2.226, 1.985, 18.493], [7.748, 5.264, 23.325], [3.792, 7.011, 23.711], [5.157, 7.012, 22.235], [3.785, 1.608, 19.692], [3.791, 0.011, 23.716], [7.737, 1.377, 17.686], [5.005, 5.463, 18.062], [7.728, 6.998, 19.51], [8.994, 1.762, 21.743], [0.9, 3.504, 16.308], [1.026, 5.261, 21.942], [5.155, 0.012, 22.238], [3.79, 5.504, 19.646], [5.422, 0.144, 16.171], [2.521, 7.276, 19.446], [5.248, 8.596, 18.146], [3.74, 8.766, 21.755], [5.223, 1.742, 18.34], [10.176, 6.958, 20.067], [4.586, 3.585, 19.991], [7.653, 10.474, 19.833], [6.269, 8.763, 21.942], [5.158, 3.511, 22.235], [9.036, 1.116, 16.068], [10.13, 3.445, 19.997], [6.271, 1.76, 21.948], [9.085, 9.743, 15.375], [10.412, 7.012, 22.224], [3.801, 8.824, 19.6], [9.044, 7.016, 23.693], [6.601, 0.01, 23.76], [7.746, 8.764, 23.327], [8.997, 5.264, 21.74], [0.369, 8.737, 15.469], [1.347, 3.512, 23.762], [9.042, 0.015, 23.703], [3.743, 1.759, 21.754], [2.457, 10.44, 20.036], [1.171, 0.056, 18.457], [1.145, 7.131, 16.423], [7.749, 1.761, 23.331], [10.409, 0.015, 22.228], [3.791, 3.508, 23.711], [6.295, 10.431, 18.185], [8.747, 1.667, 19.548], [6.271, 5.264, 21.941], [6.602, 3.516, 23.756], [1.35, 7.01, 23.756], [4.919, 7.08, 20.205], [9.042, 3.514, 23.696], [0.904, 6.825, 18.414], [3.743, 5.258, 21.754], [6.036, 3.671, 17.99], [1.025, 1.763, 21.946], [6.603, 7.014, 23.754], [5.041, 10.461, 20.062], [3.026, 9.682, 17.807], [10.398, 5.396, 15.576], [5.619, 1.927, 14.658], [10.183, 1.58, 17.945], [7.502, 5.15, 17.739], [3.508, 10.181, 15.887], [7.599, 1.766, 15.0], [6.805, 0.021, 10.578], [0.833, 3.445, 18.259], [1.686, 2.638, 14.627], [5.622, 3.28, 16.14], [9.909, 0.421, 12.895], [10.094, 5.26, 17.991], [7.755, 8.911, 17.84], [7.562, 3.387, 19.557], [7.849, 8.03, 14.247], [10.418, 1.708, 14.666], [6.576, 7.087, 17.7], [7.599, 1.696, 12.402], [6.743, 7.406, 15.739], [2.951, 9.156, 11.598], [7.928, 9.616, 12.816]]}, "structure_after_r2SCAN": {"cell_angstrom": [10.5, 10.5, 29.0], "elements": "O O Si O Si O Si O O O O Si O Si O O Si O O O O O O Si O O O O Si O O O Si Si Si O O Si O O Si O Si O O Si Si O O Si O Si Si O Si Si O O O O O O O O O O O Si O O Si Si O O Hf Hf O O O Hf Hf O O O O Hf Hf O Hf O Hf Hf O O O O O O O Hf Hf O O O O O O O O O Hf Hf O O O Hf Hf O O Hf O Hf O O O O Hf O Hf Hf O Hf Hf O O O O O Hf O Hf O O O O Ca Zr O O Zr O O Zr Zr O Ca O O O Zr O Zr O O O O", "tags": "0000110011101101010100000011000010000101101100111010111101000110010010101112212211121221222121112122111121111221121212222122211122211222121212211111111111111111111111", "positions_angstrom": [[2.664, 7.051, 7.455], [5.564, 3.476, 7.926], [6.219, 0.589, 6.956], [2.446, 10.055, 8.866], [2.593, 8.668, 12.901], [5.788, 0.249, 13.168], [6.163, 3.412, 6.426], [1.375, 8.033, 5.422], [9.211, 9.963, 9.415], [7.162, 6.602, 10.182], [0.823, 4.933, 11.781], [8.824, 4.387, 7.244], [5.846, 5.24, 11.992], [4.713, 4.094, 11.795], [7.292, 1.156, 8.068], [3.376, 4.997, 11.614], [5.41, 6.345, 5.932], [3.59, 7.507, 9.609], [6.736, 7.254, 5.623], [1.011, 8.601, 10.183], [0.376, 8.959, 7.674], [8.032, 5.595, 7.924], [9.531, 3.603, 8.484], [0.558, 3.048, 8.506], [3.46, 4.846, 8.505], [6.916, 9.828, 6.222], [3.599, 8.86, 14.154], [1.857, 2.448, 12.418], [0.179, 8.973, 6.075], [4.008, 6.889, 5.238], [3.392, 2.081, 8.527], [5.607, 4.732, 5.609], [0.832, 3.322, 11.55], [7.649, 8.38, 6.414], [3.836, 6.4, 8.382], [9.908, 4.815, 6.103], [5.872, 1.86, 5.959], [2.619, 8.82, 9.97], [5.21, 6.528, 7.531], [2.191, 7.112, 12.657], [8.403, 2.833, 11.35], [7.77, 8.082, 8.024], [7.29, 5.769, 11.578], [9.622, 7.245, 9.399], [9.162, 8.438, 5.776], [3.307, 0.58, 7.904], [8.134, 6.826, 8.94], [1.217, 9.366, 13.446], [8.12, 4.396, 11.204], [0.934, 4.253, 5.998], [2.162, 4.803, 13.952], [4.21, 3.451, 8.79], [7.979, 0.559, 9.445], [4.744, 3.142, 13.092], [10.264, 8.727, 9.151], [6.993, 0.309, 12.145], [0.987, 2.714, 5.376], [4.773, 3.37, 10.329], [1.383, 4.032, 7.527], [1.86, 5.415, 5.365], [4.829, 0.07, 7.652], [1.096, 2.983, 9.997], [9.878, 2.738, 12.043], [2.594, 0.757, 6.449], [7.766, 3.491, 6.444], [8.642, 1.894, 10.064], [0.278, 0.039, 5.569], [2.464, 6.873, 5.835], [7.927, 6.727, 12.692], [0.528, 1.597, 7.758], [2.176, 5.525, 12.513], [1.073, 1.298, 6.228], [1.791, 10.482, 16.02], [9.963, 7.4, 14.634], [9.199, 5.316, 19.208], [3.044, 8.907, 23.031], [1.574, 8.91, 21.638], [2.592, 5.074, 18.52], [9.545, 8.918, 21.43], [3.046, 1.905, 23.031], [9.414, 8.928, 19.228], [10.751, 0.166, 19.726], [3.826, 1.564, 14.985], [1.898, 0.158, 23.452], [0.538, 8.888, 17.796], [3.045, 5.403, 23.029], [10.962, 3.656, 21.916], [2.736, 2.104, 18.228], [8.299, 5.408, 23.015], [4.343, 7.156, 23.401], [5.708, 7.157, 21.925], [4.312, 1.749, 19.395], [4.342, 0.156, 23.406], [8.19, 1.645, 17.429], [5.525, 5.586, 17.743], [8.272, 7.148, 19.212], [9.545, 1.907, 21.433], [1.579, 3.677, 16.072], [1.577, 5.406, 21.632], [5.706, 0.157, 21.928], [4.34, 5.641, 19.345], [5.94, 0.279, 15.934], [3.073, 7.397, 19.161], [5.767, 8.758, 17.844], [4.291, 8.911, 21.445], [5.705, 1.889, 18.023], [10.722, 7.125, 19.756], [5.142, 3.724, 19.687], [8.202, 10.64, 19.53], [6.82, 8.908, 21.632], [5.709, 3.656, 21.925], [9.447, 1.293, 15.813], [10.656, 3.594, 19.724], [6.823, 1.905, 21.639], [9.523, 9.924, 15.126], [10.964, 7.157, 21.914], [4.332, 8.955, 19.306], [9.596, 7.16, 23.383], [7.152, 0.155, 23.45], [8.298, 8.908, 23.017], [9.548, 5.409, 21.43], [0.755, 8.843, 15.445], [1.898, 3.657, 23.452], [9.594, 0.16, 23.394], [4.294, 1.904, 21.445], [3.0, 10.574, 19.736], [1.706, 0.207, 18.159], [1.665, 7.18, 16.171], [8.3, 1.906, 23.021], [10.96, 0.16, 21.918], [4.343, 3.653, 23.401], [6.802, 10.587, 17.897], [9.272, 1.837, 19.27], [6.823, 5.408, 21.631], [7.153, 3.661, 23.446], [1.901, 7.154, 23.446], [5.491, 7.212, 19.88], [9.593, 3.659, 23.386], [1.458, 6.908, 18.144], [4.294, 5.403, 21.445], [6.574, 3.789, 17.71], [1.576, 1.908, 21.636], [7.154, 7.159, 23.445], [5.581, 10.607, 19.751], [3.513, 9.736, 17.534], [10.913, 5.487, 15.305], [5.996, 2.025, 14.454], [10.681, 1.744, 17.662], [8.026, 5.285, 17.46], [4.029, 10.179, 15.624], [8.046, 1.845, 14.655], [6.86, 0.038, 10.52], [1.366, 3.571, 17.989], [2.269, 2.745, 14.412], [6.157, 3.426, 15.846], [10.325, 0.538, 12.864], [10.618, 5.363, 17.703], [8.274, 9.074, 17.549], [8.085, 3.55, 19.309], [8.281, 8.188, 14.039], [10.901, 1.94, 14.586], [7.068, 7.213, 17.456], [7.318, 1.989, 12.211], [7.157, 7.582, 15.497], [3.103, 9.269, 11.467], [8.26, 9.896, 12.662]]}, "run_times": ["melt and quench of 2 cells with the learned potential PET-MAD, 64 runs (166 atoms): 1,982 to 6,646 s each on 4 vCPUs (AMD EPYC, Intel Xeon).", "r²SCAN relaxation, 126 runs (166 atoms): 110 to 870 s each on 16 vCPUs (AMD EPYC, Intel Xeon).", "HSE06 single point, 4 runs (166 atoms): 451 to 991 s each on 16 vCPUs (AMD EPYC, Intel Xeon)."]}